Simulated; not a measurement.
{"formula": "Sr6PN2F3", "space_group": "C2/m", "property": "Bader charges", "method": {"name": "r²SCAN, with Bader's analysis of the density", "program": "our DFT code", "known_error": "In our tests on over 100 crystals, our DFT code's and VASP's mean charges of an element differed by 0.01 e in the median, and by about 0.3 e at most, in perchlorates, where our DFT code's match a calculation with all the electrons."}, "notes": ["A Bader charge is not an oxidation state: in a salt it's usually smaller, and in an alloy it also counts how the atoms share the space.", "Our own script averages the atoms' charges, and gives any maximum of the density on a bond between two like atoms of a non-metal or metalloid to those atoms.", "The remaining notes are on the crystal's structure and ground state.", "The gap in r²SCAN is typically 20 to 30% too narrow, by our tests."], "values": {"mean_charges_e": {"Sr": 1.46, "P": -2.03, "N": -2.0, "F": -0.91}, "mean_basin_volumes_Å3": {"Sr": 19.8, "P": 40.9, "N": 22.1, "F": 18.9}}, "structure": {"cell": {"a": 6.83, "b": 12.098, "c": 6.581, "beta": 106.78}, "sites": [["Sr", "4i", 0.3114, 0, 0.7759], ["Sr", "8j", 0.2442, 0.1848, 0.2261], ["P", "2a", 0, 0, 0], ["N", "4g", 0, 0.3345, 0], ["F", "2d", 0, 0.5, 0.5], ["F", "4h", 0, 0.1994, 0.5]], "relaxed_in": "r²SCAN", "starting_structure": "a calculated one from the Alexandria database"}, "ground_state": {"method": "r²SCAN", "program": "our DFT code", "energy_above_hull_meV_per_atom": 91, "magnetic_order": "none"}, "run_times": {"this_property": ["Our DFT code, r²SCAN single point with Bader charges (12 atoms, 160 k-points): 14 s on 4 vCPUs (AMD EPYC)."]}}